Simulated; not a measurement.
{"formula": "SrLa2Cu2O6", "space_group": "I4/mmm", "property": "electric field gradients and quadrupole couplings", "method": {"name": "r²SCAN+U (U = 3 eV on Cu)", "program": "dft", "known_error": "In our tests on 74 crystals, none a known magnet or with a U, 83 quadrupole couplings lay typically 10% from the measured ones, but small ones can be far off, and in four salts with nearly degenerate d orbitals Fe's Mössbauer splittings were mostly 1.6 to 3 times too large."}, "notes": ["The gradients are for atoms at rest. Vzz is the tensor's principal value of largest size. A coupling is the size of eQVzz/h, for the isotope's tabulated quadrupole moment Q (Stone, IAEA, INDC(NDS)-0833, 2021). A site's number counts its element's sites in the structure's order.", "The gradients are those of the magnetic state, whose order, uneven filling of the orbitals or slight distortion can give a site a gradient or an asymmetry that the structure's symmetry forbids. Where it makes a site's atoms differ, the largest is given. An NQR line leaves out the hyperfine field of that order, which would split it.", "The remaining notes are on the crystal's structure and ground state.", "In our tests on ten oxides and oxychlorides of divalent Cu, the gap in r²SCAN with a U missed measured ones by 0.4 eV on average, and was from 1.0 too narrow to 0.4 too wide.", "r²SCAN+U can choose the wrong magnetic order, or give one to a crystal that really has none."], "caution": "The crystal's structure or ground state is in some doubt; see the notes after the results.", "values": {"sites": {"Sr": {"Vzz_1e21_V_per_m2": -6.42, "asymmetry": 0.0, "isotope": "87Sr", "quadrupole_coupling_size_MHz": 47.4, "highest_NQR_line_MHz": 7.9}, "La": {"Vzz_1e21_V_per_m2": -18.9, "asymmetry": 0.0, "isotope": "139La", "quadrupole_coupling_size_MHz": 94.1, "highest_NQR_line_MHz": 20.2}, "Cu": {"Vzz_1e21_V_per_m2": -9.4, "asymmetry": 0.0, "Vzz_axis": "along c", "isotope": "63Cu", "quadrupole_coupling_size_MHz": 50.0, "highest_NQR_line_MHz": 25.0}, "O1": {"Vzz_1e21_V_per_m2": -2.15, "asymmetry": 0.0, "isotope": "17O", "quadrupole_coupling_size_MHz": 1.33, "highest_NQR_line_MHz": 0.398}, "O2": {"Vzz_1e21_V_per_m2": 9.59, "asymmetry": 0.42, "isotope": "17O", "quadrupole_coupling_size_MHz": 5.94, "highest_NQR_line_MHz": 1.73}}}, "structure": {"cell": {"a": 3.858, "c": 19.824}, "sites": [["Sr", "2a", 0, 0, 0], ["La", "4e", 0, 0, 0.1769], ["Cu", "4e", 0, 0, 0.4105], ["O", "4e", 0, 0, 0.2938], ["O", "8g", 0, 0.5, 0.0882]], "relaxed_in": "r²SCAN+U (U = 3 eV on Cu)", "starting_structure": "a calculated one from the Materials Project"}, "ground_state": {"method": "r²SCAN+U", "program": "dft", "energy_above_hull_meV_per_atom": 9, "magnetic_order": "antiferromagnetic"}, "notes_on_the_results": {"notes": ["By Löwdin's projections, Cu's d orbitals hold 9.32 electrons, and dxy + dx²−y² − (dxz + dyz)/2 − dz² is −0.54, with z along the axis of Vzz. These counts move charge from anions to cations, so they compare only between sites with like neighbours, and to about 0.03 electron. A positive imbalance makes Vzz more positive, but uneven p orbitals, which aren't counted, often outweigh it.", "The remaining notes are on the crystal's structure and ground state.", "The electrons with a U may settle in several states, and this is the lowest that a search found in this cell."]}, "run_times": {"this_property": ["r²SCAN+U single point with electric field gradients (22 atoms, 128 k-points, spin-polarised): 23 s on 16 vCPUs (AMD EPYC).", "r²SCAN+U single point (22 atoms, 128 k-points, spin-polarised): 25 s on 16 vCPUs (AMD EPYC).", "Together these used 13 vCPU-minutes."]}}